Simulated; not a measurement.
{"formula": "Au2CuSi", "space_group": "Imm2", "property": "plasma frequency and Fermi velocity", "method": {"name": "r²SCAN", "program": "The DFT code and BoltzTraP2 26.3.1", "known_error": "In our tests on 28 metals, its plasma frequencies missed the measured ones by 13% in the median and were mostly too high, most of all in the magnets Fe and FeSn, at 1.7 and 2.6 times the measured."}, "notes": ["BoltzTraP2 interpolated the bands from 560 irreducible k-points. The sums over the Fermi surface are at 300 K, without spin–orbit coupling. The plasma frequency is Drude's, unscreened. All electrons are taken to have one mean free path λ, which isn't calculated. Correlations that make electrons heavier are left out."], "values": {"plasma_frequency_eV": 5.14, "rms_fermi_velocity_1e5_m_per_s": 8.07, "resistivity_times_mean_free_path_1e-16_ohm_m2": 15.9, "lowest_plasma_frequency_eV": 4.33, "highest_plasma_frequency_eV": 6.23, "resistivity_times_mean_free_path_along_best_axis_1e-16_ohm_m2": 11.3, "resistivity_times_mean_free_path_along_worst_axis_1e-16_ohm_m2": 21.2}, "structure": {"cell": {"a": 3.782, "b": 7.429, "c": 4.726}, "sites": [["Au", "4d", 0, 0.3082, 0], ["Cu", "2a", 0, 0, 0.2394], ["Si", "2a", 0, 0, 0.7439]], "relaxed_in": "r²SCAN", "starting_structure": "a calculated one from the Alexandria database"}, "ground_state": {"method": "r²SCAN", "program": "dft", "energy_above_hull_meV_per_atom": 55, "magnetic_order": "none"}, "notes_on_the_results": {"notes": ["The plasma frequency is 6.23 eV along a, 4.65 along c and 4.33 along b, with a root mean square of 5.14. On their own k-mesh, these sums have 0.26 states per eV and atom at the Fermi level.", "The resistivity times λ is 11.3 × 10⁻¹⁶ Ω m² along a, 18.9 along b and 21.2 along c, with a harmonic mean of 15.9."]}, "run_times": {"this_property": ["r²SCAN single point with band energies, 3 runs (4 atoms, 784 k-points): from 21 s (bands at 195 k-points) to 32 s (bands at 560 k-points) on 4 vCPUs (AMD EPYC), summing to 79 s.", "BoltzTraP2, band interpolation and Boltzmann transport, 2 runs (4 atoms, 3 bands): 6 s (195 irreducible k-points) and 6 s (560 irreducible k-points) on 4 vCPUs (Intel Xeon).", "Together these used 6.1 vCPU-minutes."]}}